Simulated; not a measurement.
{"formula": "BaSc2Si3O10", "space_group": "P2_1/m", "property": "band gap under pressure", "method": {"name": "r²SCAN, from cells of slightly less and more volume with the shape and atoms relaxed, at 0 K", "program": "dft", "known_error": "In our tests of r²SCAN on nine mostly stiff crystals without moments, the gap's dE/d ln V was on average 1.0 eV from the measured one and its dE/dP 7 meV per GPa, though a soft crystal's error per GPa can be many times that."}, "notes": ["The remaining notes are on the crystal's structure and ground state.", "The gap in r²SCAN is typically 20 to 30% too narrow, by our tests."], "structure": {"cell": {"a": 5.281, "b": 11.948, "c": 6.602, "beta": 107.19}, "sites": [["Ba", "2e", 0.2396, 0.25, 0.4758], ["Sc", "4f", 0.1518, 0.6018, 0.1777], ["Si", "2e", 0.427, 0.25, 0.0121], ["Si", "4f", 0.3028, 0.5537, 0.7104], ["O", "2e", 0.1238, 0.25, 0.8614], ["O", "2e", 0.6539, 0.25, 0.8928], ["O", "4f", 0.102, 0.5424, 0.8577], ["O", "4f", 0.1482, 0.6116, 0.4865], ["O", "4f", 0.4566, 0.0608, 0.6989], ["O", "4f", 0.4587, 0.1424, 0.1686]], "relaxed_in": "r²SCAN", "starting_structure": "a measured one from the Crystallography Open Database"}, "values": {"gap_slope_with_pressure_meV_per_GPa": 34.3, "gap_slope_with_log_volume_eV": -3.95, "least_direct_gap_slope_with_log_volume_eV": -4.66, "hydrostatic_bulk_modulus_GPa": 115}, "ground_state": {"method": "r²SCAN", "program": "dft", "energy_above_hull_meV_per_atom": 0, "band_gap_eV": 5.42, "magnetic_order": "none"}, "notes_on_the_results": {"notes": ["With 2% less and more volume (steps of 0.02 in ln V), and the shape and atoms relaxed, the pressure changes by +2.40 and −2.20 GPa, which is a bulk modulus of 115 GPa. Each 1% of volume changes a by 0.31%, b by 0.41% and c by 0.23%, and the angles too.", "The r²SCAN gap changes by +75 meV when squeezed and by −83 meV when stretched, so dE/d ln V is −3.95 eV and dE/dP is 34.3 meV per GPa.", "The least direct gap changes by +94 meV when squeezed and by −93 meV when stretched, so its dE/d ln V is −4.66 eV and its dE/dP is 40.5 meV per GPa."]}, "run_times": {"this_property": ["r²SCAN relaxation in a fixed cell, 7 runs (32 atoms, 96 k-points): from 27 s (2 steps) to 55 s (6 steps) on 16 vCPUs (AMD EPYC), summing to 4.7 min.", "r²SCAN single point with band energies, 3 runs (32 atoms, 24 k-points): from 11 s (bands at 33 k-points) to 13 s (bands at 37 k-points) on 16 vCPUs (AMD EPYC), summing to 37 s.", "Together these used 85 vCPU-minutes."]}}